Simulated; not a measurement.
{"formula": "RuGe", "space_group": "P2_13", "property": "infrared spectrum", "method": {"name": "r²SCAN, from the harmonic vibrations at Γ and the Born charges", "program": "dft", "known_error": "In our tests of r²SCAN on 200 measured infrared and Raman lines of 41 crystals, half of the frequencies were within 1.6% and nine in ten within 7%, soft ones worst, but no intensity was compared with a measurement."}, "notes": ["By symmetry, the optical modes are 2A + 2E, seen in Raman spectra alone; and 5T, seen in both Raman and infrared spectra.", "The lines are at their harmonic, transverse frequencies. Stability away from Γ wasn't calculated. Intensities are areas, averaged over directions and for a mole of the formula as it's written. A relative one has the largest as 100, and is null where symmetry forbids the line. Only the main shares of the kinetic energy are given. A line with no motion named may still stretch bonds.", "The remaining notes are on the crystal's structure and ground state.", "In an intermetallic compound, boride, carbide or silicide of a transition metal, the gap in r²SCAN can be too wide as well as too narrow."], "caution": "Some of these results are doubtful; see the notes after them.", "values": {"infrared_active_lines": 5, "strongest_line_cm-1": null}, "structure": {"cell": {"a": 4.854}, "sites": [["Ru", "4a", 0.3727, 0.3727, 0.3727], ["Ge", "4a", 0.6639, 0.6639, 0.6639]], "relaxed_in": "r²SCAN", "starting_structure": "a calculated one from the Materials Project"}, "ground_state": {"method": "r²SCAN", "program": "dft", "energy_above_hull_meV_per_atom": 7, "magnetic_order": "none"}, "notes_on_the_results": {"notes": ["In r²SCAN the least direct gap is only 0.29 eV, which is too small for us to rely on the response to a field. So the spectrum's numbers are only as calculated, and none but the number of lines counts as a value.", "The Born charges, as means over directions and each element's atoms, are −4.48 for Ru and 4.48 for Ge. A flat surface's strongest phonon polariton, at which the permittivity is −1, lies at 311 cm⁻¹.", "The highest longitudinal wave lies at 312 cm⁻¹.", "The remaining notes are on the crystal's structure and ground state.", "Learned potentials relaxed some other structures of this formula and put them higher, and DFT didn't calculate them, so one may still be lower."]}, "run_times": {"this_property": ["r²SCAN DFPT Γ-point phonons, permittivity and Born charges with their ground state (8 atoms, 432 k-points, 432-point k-mesh for the field's response in a reduced basis): 3.0 min on 16 vCPUs (AMD EPYC)."]}}